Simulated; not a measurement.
{"formula": "Y6Ru2Ag", "space_group": "Immm", "property": "Bader charges", "method": {"name": "r²SCAN, with Bader's analysis of the density", "program": "our DFT code", "known_error": "In our tests on over 100 crystals, our DFT code's and VASP's mean charges of an element differed by 0.01 e in the median, and by about 0.3 e at most, in perchlorates, where our DFT code's match a calculation with all the electrons."}, "notes": ["Sites are numbered by element in the order of the structure's list, and are given only where an element's atoms differ by 0.05 e or more.", "A Bader charge is not an oxidation state: in a salt it's usually smaller, and in an alloy it also counts how the atoms share the space.", "Our own script averages the atoms' charges, and gives any maximum of the density on a bond between two like atoms of a non-metal or metalloid to those atoms.", "Electrons between the atoms, as in an electride, count as an atom's unless the density has a maximum there."], "structure": {"cell": {"a": 9.396, "b": 9.555, "c": 10.28}, "sites": [["Y", "8l", 0, 0.3042, 0.2412], ["Y", "8m", 0.1826, 0, 0.172], ["Y", "8n", 0.2798, 0.3197, 0], ["Ru", "4g", 0, 0.1774, 0], ["Ru", "4i", 0, 0, 0.3773], ["Ag", "2b", 0, 0.5, 0.5], ["Ag", "2d", 0.5, 0, 0.5]], "relaxed_in": "r²SCAN", "starting_structure": "a calculated one from the Alexandria database"}, "values": {"mean_charges_e": {"Y": 1.17, "Ru": -2.46, "Ag": -2.08}, "charges_of_unlike_sites_e": {"Y1": 1.02, "Y2": 1.21, "Y3": 1.27, "Ag1": -2.28, "Ag2": -1.89}, "mean_basin_volumes_Å3": {"Y": 21.1, "Ru": 32.9, "Ag": 38.6}}, "ground_state": {"method": "r²SCAN", "program": "our DFT code", "energy_above_hull_meV_per_atom": 39, "magnetic_order": "none"}, "run_times": {"this_property": ["Our DFT code, r²SCAN single point with Bader charges (18 atoms, 192 k-points): 18 s on 16 vCPUs (AMD EPYC)."]}}